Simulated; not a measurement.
{"formula": "Ca3ZnO4", "space_group": "Cmmm", "property": "relaxed structure and formation energy", "method": {"name": "r²SCAN", "program": "dft", "known_error": "On oxides and halides in our tests, it missed measured formation enthalpies by 0.07 eV per atom and volumes by 1% on average. Its competing phases and elements may have used one too. Put on one zero, their energies agreed within 0.13 meV per atom in nine of ten, but about one magnetic run in fifty ended in another state."}, "notes": ["A learned potential took the relaxation's first steps, and DFT finished it. No distortion of lower symmetry was looked for, except any that an order of spins or orbitals brings, so the crystal may be unstable against one.", "The hull is built from a list of measured and predicted phases of these elements, in the same method. Most of those were relaxed by a learned potential and then loosely by DFT, which in a few left the potential's cell as it was.", "A label such as Ca1 counts that element's sites, in the structure's order.", "The formation energy is relative to fcc Ca, hcp Zn and O₂ molecules.", "Our list of phases has no other structure of this formula, so none was compared.", "The gap in r²SCAN is typically 20 to 30% too narrow, by our tests."], "structure": {"cell": {"a": 6.558, "b": 9.385, "c": 3.303}, "sites": [["Ca", "2a", 0, 0, 0], ["Ca", "4f", 0.25, 0.25, 0.5], ["Zn", "2b", 0.5, 0, 0], ["O", "4h", 0.2649, 0, 0.5], ["O", "4i", 0, 0.2513, 0]], "relaxed_in": "r²SCAN", "before_relaxation": {"source": "a calculated one from the Alexandria database", "space_group": "Cmmm", "cell": {"a": 6.612, "b": 9.571, "c": 3.328}, "sites": [["Ca", "2a", 0, 0, 0], ["Ca", "4f", 0.25, 0.25, 0.5], ["Zn", "2b", 0.5, 0, 0], ["O", "4h", 0.2663, 0, 0.5], ["O", "4i", 0, 0.2466, 0]]}}, "values": {"formation_energy_eV_per_atom": -2.737, "energy_above_hull_meV_per_atom": 87, "cohesive_energy_eV_per_atom": 5.12, "band_gap_eV": 3.68, "gap_is_direct": false, "least_direct_gap_eV": 3.7, "density_g_per_cm3": 4.08, "volume_Å3_per_atom": 12.71, "magnetic_order": "none", "dimensions_of_bonding": 3, "is_polar": false, "nearest_neighbours_Å": {"Zn–O": 2.26, "Ca–O": 2.33}, "neighbours": {"Ca1": "6 O (2 at 2.36 and 4 at 2.40 Å) [CaO₆ octahedron]", "Ca2": "6 O (4 at 2.33 and 2 at 2.35 Å) [CaO₆ octahedron]", "Zn": "6 O (4 at 2.26 and 2 at 2.33 Å) [ZnO₆ octahedron, angles 86 to 94°]", "O1": "2 Zn at 2.26 Å and 4 Ca (2 at 2.35 and 2 at 2.40 Å)", "O2": "5 Ca (4 at 2.33 and 1 at 2.36 Å) and 1 Zn at 2.33 Å"}, "shortest_distances_of_other_pairs_Å": {"Ca–Ca": 3.28, "Ca–Zn": 3.28, "Zn–Zn": 3.3}, "lowest_mixture_of_other_formulas": [{"formula": "CaO", "space_group": "Fm-3m", "share_of_atoms": 0.75, "formation_energy_eV_per_atom": -3.219, "structure_is_from": "the Materials Project"}, {"formula": "ZnO", "space_group": "P6_3mc", "share_of_atoms": 0.25, "formation_energy_eV_per_atom": -1.636, "structure_is_from": "the Materials Project"}], "energy_above_that_mixture_meV_per_atom": 87}, "notes_on_the_results": {"notes": ["Through its 6 O, Ca1 shares edges with 10 Ca and 2 Zn, and corners with 6 Zn. Through its 6 O, Ca2 shares edges with 8 Ca and 4 Zn, and corners with 6 Ca (Ca–O–Ca 175 to 179°). Through its 6 O, Zn shares edges with 10 Ca and 2 Zn, and corners with 6 Ca.", "The relaxed crystal is itself among the listed phases, one built by analogy with a form of Ca₃CdO₄.", "No moments survive from a start with parallel spins.", "The band gap is indirect, from a point near k = (0.49, 0, 0) to Γ. The least direct gap lies at Γ. Here k is in the reciprocal axes of the conventional cell."]}, "run_times": {"relaxation_and_ground_state": ["The learned potential PET-MAD, first guess at the structure, which DFT may not use (8 atoms): 12 s on 4 vCPUs (Intel Xeon).", "r²SCAN single point, 2 runs (8 atoms): 8 s (96 k-points, spin-polarised) and 10 s (384 k-points) on 4 vCPUs (AMD EPYC).", "r²SCAN relaxation (8 atoms, 96 k-points, 5 steps): 10 s on 4 vCPUs (AMD EPYC).", "r²SCAN single point with band energies, 3 runs (8 atoms, 96 k-points): from 7 s (bands at 17 k-points) to 12 s (bands at 117 k-points) on 4 vCPUs (AMD EPYC), summing to 26 s.", "Together these used 4.4 vCPU-minutes."]}}